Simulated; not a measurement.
{"formula": "Fe4Pd5Pt2", "space_group": "C2/m", "property": "plasma frequency and Fermi velocity", "method": {"name": "r²SCAN", "program": "The DFT code and BoltzTraP2 26.3.1", "known_error": "In our tests on 28 metals, its plasma frequencies missed the measured ones by 13% in the median and were mostly too high, most of all in the magnets Fe and FeSn, at 1.7 and 2.6 times the measured."}, "notes": ["BoltzTraP2 interpolated the bands from 16502 irreducible k-points. The sums over the Fermi surface are at 300 K, without spin–orbit coupling. The plasma frequency is Drude's, unscreened. All electrons are taken to have one mean free path λ, which isn't calculated. Correlations that make electrons heavier are left out.", "These are the figures of the magnetic order that is given, and can change much with that order.", "The remaining notes are on the crystal's structure and ground state.", "r²SCAN puts the magnetic metals Cr, Fe and Co too low in energy beside many of their compounds, so one that has been made can seem unstable, most of all where that element is among its competing phases.", "r²SCAN can give a metal moments that are too large, or that the real one lacks, and can choose the wrong order."], "structure": {"cell": {"a": 8.714, "b": 3.933, "c": 9.308, "beta": 101.16}, "sites": [["Fe", "4i", 0.1957, 0, 0.2762], ["Fe", "4i", 0.4424, 0, 0.177], ["Pd", "2a", 0, 0, 0], ["Pd", "4i", 0.2839, 0, 0.9041], ["Pd", "4i", 0.3597, 0, 0.5527], ["Pt", "4i", 0.0777, 0, 0.6474]], "relaxed_in": "r²SCAN", "starting_structure": "a calculated one from the Alexandria database"}, "values": {"plasma_frequency_eV": 4.74, "rms_fermi_velocity_1e5_m_per_s": 4.51, "resistivity_times_mean_free_path_1e-16_ohm_m2": 12.7, "lowest_plasma_frequency_eV": 4.45, "highest_plasma_frequency_eV": 4.96, "resistivity_times_mean_free_path_along_best_axis_1e-16_ohm_m2": 11.3, "resistivity_times_mean_free_path_along_worst_axis_1e-16_ohm_m2": 16.1, "spin_polarisation_of_current_percent": 58}, "ground_state": {"method": "r²SCAN", "program": "dft", "energy_above_hull_meV_per_atom": 34, "magnetic_order": "ferromagnetic"}, "notes_on_the_results": {"notes": ["The plasma frequency is 4.96 eV at 5° from a, 4.81 along b and 4.45 at 5° from the normal to the ab plane, with a root mean square of 4.74.", "The resistivity times λ is 11.3 × 10⁻¹⁶ Ω m² along a, 11.8 along b and 16.1 normal to the ab plane, with a harmonic mean of 12.7.", "The mean plasma frequency is 4.22 eV for the majority spin and 2.17 eV for the minority spin, which add in squares. In these sums the two spins have 0.14 and 0.47 states per eV and atom, with root-mean-square velocities of 8.38 and 2.35 × 10⁵ m/s. With one relaxation time, the current's spin polarisation is 58%, in favour of the majority spin."]}, "run_times": {"this_property": ["r²SCAN single point with band energies, 91 runs (11 atoms, 784 k-points, spin-polarised): from 32 s (bands at 337 k-points) to 94 s (bands at 344 k-points) on 16 vCPUs, summing to 74 min.", "BoltzTraP2, band interpolation and Boltzmann transport, 4 runs (11 atoms, 14 bands): from 19 s (148 irreducible k-points) to 59 s (2,717 irreducible k-points) on 4 vCPUs (AMD EPYC), summing to 2.2 min.", "BoltzTraP2, band interpolation and Boltzmann transport, 2 runs (11 atoms, 14 bands): 3.5 min (8,085 irreducible k-points) and 17 min (16,502 irreducible k-points) on 32 vCPUs (Intel Xeon).", "Together these used 31 vCPU-hours."]}}